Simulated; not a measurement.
{"property": "migration barrier of a dopant or an impurity", "host": "ZnS", "host_structure": "zinc-blende", "guest": "Ru", "defect": "interstitial Ru", "charge": 0, "unpaired_electrons": 2, "choice_of_charge": "A rough first look in r²SCAN tried the charges +4, +3, +2, +1 and 0. This one was taken as the lowest of those over part of the gap. It needn't be the stable one at a given Fermi level.", "definition": "The highest point of the lowest path that was found on which the guest can travel without end in at least one direction, counted from the defect's lowest form (a form is a relaxed local minimum), at a fixed charge and spin. As for diffusion in equilibrium, the path needn't pass through that form, though a guest that starts there has to get out of it first. The guest may take a host atom's site while that atom stays beside it (within 3.3 Å for the lowest form, unless the path has a lower one, and about 4.7 Å on the way, or 0.3 Å more in the larger cell). It leaves out the energy to form the defect, and any trapping at others.", "method": "Plane-wave PAW DFT in our DFT code, on the host's r²SCAN lattice, with the supercell fixed and all atoms free. Forms were relaxed from many starts and joined by climbing-image elastic bands, in r²SCAN at 420 eV, in 64 sites with 2×2×2 k-points. The search then went on from its low forms and hops in 216 sites with one mean-value k-point. In all it took 66 relaxations and 26 bands in r²SCAN. r²SCAN's barrier is from single points on the deciding structures, at 520 eV with 2×2×2 k-points. HSE06's adds to each of those the change from r²SCAN to HSE06 in the 64-site cell, where both relaxed the forms and the bands. HSE06 had no search of its own. The number of unpaired electrons was held, and a path on which it changes could be lower. There is no zero-point, thermal, spin–orbit or added dispersion term.", "known_errors": "Against measured barriers of interstitials, r²SCAN missed 13 in covalent semiconductors, mostly silicon, by 0.11 eV on average (at worst 0.75 too low); 5 of H, Li and He in TiO₂, SnO₂ and In₂O₃ by 0.42 eV on average (at worst 1.15 too low); and 10 loosely measured ones, most in nitrides, by 0.43 eV on average (at worst 1.15 too low). HSE06 did about as well. None was of a halogen or in HfO₂, ZrO₂ or Al₂O₃, and a measured barrier can include trapping or be along a harder direction. The search can miss a lower form or path. A second one, with other random starts and twice the effort, moved 3 of 97 barriers by over 0.1 eV. VASP, on the same structures, came within 0.02 eV of 18 r²SCAN barriers of closed-shell defects in hosts with a gap, on average, and 0.11 at worst.", "migration_barrier_eV": {"r2SCAN": 0.65, "HSE06": 0.7}, "r2SCAN_barrier_is_for_travel": "in all three dimensions", "directions": {"about": "These are r²SCAN's as relaxed, and those by extent count from form A. Directions and planes are in the conventional cell, and stand for their equivalents, which together may span more dimensions than one path does. All but the lowest had a lighter search, and so are upper bounds.", "r2SCAN_barriers_by_extent_of_travel_eV": {"in all three dimensions": 0.65}}, "path": {"about": "Structures and energies here are r²SCAN's as relaxed, before the final single points, and energies count from form A. A letter stands for all of a form's copies by symmetry, and a hop may be taken either way. Up to five of the lowest forms are listed, with those on the path. Other atoms than those named may lie well off their sites.", "forms": {"A": {"r2SCAN_energy_eV": 0.0, "is": "Ru between the sites. Nearest to the guest are 4 Zn at 2.50 to 2.51 Å and 6 S at 2.73 to 2.75 Å."}, "B": {"r2SCAN_energy_eV": 0.26, "is": "Ru between the sites. Nearest to the guest are 1 S at 2.22 Å, 3 Zn at 2.51 to 2.53 Å and 3 S at 2.62 to 2.65 Å."}, "C": {"r2SCAN_energy_eV": 0.78, "is": "Ru on a site of Zn, with a displaced Zn atom 2.4 Å from it. Nearest to the guest are 1 Zn at 2.38 Å and 4 S at 2.40 to 2.48 Å."}}, "hops": [{"hop": 1, "between": ["A", "B"], "largest_moves": "Ru by 2.2 Å", "r2SCAN_energies_along_it_eV": [0.0, 0.11, 0.41, 0.65, 0.5, 0.33, 0.26], "is_the_highest": true, "its_moments_or_occupations_change_on_the_way": true}], "a_sequence_of_hops_that_repeats": [1, 1], "at_the_highest_saddle": "Nearest to the guest are 2 S at 2.31 Å, 1 Zn at 2.31 Å, 2 Zn at 2.71 Å and 1 S at 2.85 Å."}, "r2SCAN_as_relaxed_by_sites_in_the_supercell_eV": {"64": 0.69, "216": 0.65, "64, for the larger cell's form and saddle": 0.69}, "structures": {"about": "The cells are the host's r²SCAN ones. The atoms are those within 4.5 Å of the guest, in Å from it, as r²SCAN relaxed them. The saddle needn't lie beside the lowest form.", "space_group": "F-43m (216)", "conventional_cell_ang": [[5.389, 0.0, 0.0], [0.0, 5.389, 0.0], [0.0, 0.0, 5.389]], "supercell_ang": [[0.0, -16.167, 0.0], [-16.167, 0.0, 0.0], [0.0, 0.0, -16.167]], "lowest_form": ["Ru 0.00 0.00 0.00", "Zn 1.44 1.44 1.45", "Zn -1.45 1.44 -1.45", "Zn 1.44 -1.46 -1.45", "Zn -1.46 -1.45 1.44", "S 2.73 -0.01 -0.01", "S -0.01 2.73 0.00", "S -0.01 -0.01 2.74", "S 0.00 -0.01 -2.74", "S -2.74 -0.01 0.00", "S -0.01 -2.75 0.00", "Zn 4.04 1.34 -1.36", "Zn 1.35 4.04 -1.35", "Zn 4.04 -1.36 1.35", "Zn -1.36 4.04 1.35", "Zn -1.36 1.35 4.05", "Zn 1.35 -1.36 4.05", "Zn 1.35 1.35 -4.05", "Zn -4.06 1.35 1.35", "Zn 1.35 -4.06 1.35", "Zn -1.36 -1.36 -4.05", "Zn -4.05 -1.36 -1.35", "Zn -1.36 -4.06 -1.35"], "highest_saddle": ["Ru 0.00 0.00 0.00", "S 0.02 -1.01 -2.08", "S 0.03 2.08 1.01", "Zn -2.02 0.80 -0.80", "Zn 1.32 -2.30 -0.57", "Zn 1.33 0.57 2.30", "S 2.61 -0.82 0.82", "S -2.90 -0.78 0.78", "Zn -1.36 -2.03 2.03", "Zn 1.26 3.27 -0.52", "Zn 1.26 0.52 -3.27", "S -0.09 -0.79 3.55", "S -0.09 -3.55 0.79", "S 2.57 1.89 -1.89", "Zn 3.93 0.55 -0.55", "Zn -1.52 -2.20 -3.29", "Zn -1.52 3.29 2.20", "S -3.12 2.12 -2.12"]}, "warnings_in_any_run_including_those_set_aside": {"cutoff_below_recommended": "The cutoff of 420 eV is below the recommended 500 eV.", "changed_orbitals": "An atom's p, d or f electrons moved to other orbitals or atoms between two SCF runs.", "changed_spin": "The magnetic moment of an atom or the cell changed by 0.2 Bohr magnetons between two SCF runs.", "neb_electronic_states": "The barrier may be based on energies from two different electronic states.", "neb_end_point": "The first end point is at least 0.229 eV higher than another geometry on the same side of the energy maximum, so the barrier from this end point is underestimated."}, "run_times": ["a first look at one charge, with several r²SCAN relaxations side by side, in our DFT code (65 atoms): 920 s on 16 vCPUs (AMD EPYC).", "a stretch of the search, which is many r²SCAN relaxations and elastic bands, in our DFT code, 4 runs (65 atoms): 6,117 to 7,145 s each on 16 vCPUs (AMD EPYC).", "r²SCAN single point, in our DFT code, 4 runs (65 atoms): 26 to 120 s each on 16 vCPUs (AMD EPYC).", "a stretch of the search, which is many r²SCAN relaxations and elastic bands, in our DFT code (217 atoms): 2,778 s on 32 vCPUs (AMD EPYC).", "r²SCAN single point, at the higher cutoff and on the finer mesh, in our DFT code, 2 runs (217 atoms): 485 to 717 s each on 16 vCPUs (AMD EPYC).", "r²SCAN single point, at the higher cutoff and on the finer mesh, in our DFT code (217 atoms): 395 s on 32 vCPUs (Intel Xeon).", "relaxations in r²SCAN and then in HSE06, in our DFT code (65 atoms): 359 s on 16 vCPUs (AMD EPYC).", "elastic bands in r²SCAN and then in HSE06, with their ends' relaxations, in our DFT code (65 atoms): 1,834 s on 16 vCPUs (AMD EPYC).", "elastic bands in r²SCAN and then in HSE06, with their ends' relaxations, in our DFT code (65 atoms): 1,844 s on 32 vCPUs (AMD EPYC).", "HSE06 single point, in our DFT code (65 atoms): 339 s on 16 vCPUs (AMD EPYC)."]}